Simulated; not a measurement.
{"formula": "C10H14Cl4", "space_group": "P2_1", "property": "refractive index and optical absorption", "method": {"name": "r²SCAN+rVV10 by independent particles, moved to HSE06's gap, without excitons, local fields, phonons or spin–orbit coupling", "program": "dft", "known_error": "In our tests on three crystals of molecules or rare-gas atoms the refractive index was 6 to 9% too high, partly because their relaxed cells are denser than the measured ones."}, "notes": ["Local fields, which are strong in a molecule or a molecular ion, would lower the index most along its bonds, and can halve the birefringence.", "The onsets rest on HSE06's gap, which is too narrow in such crystals, and leave out excitons, which lower a real edge and so take back much of that error, or reverse it. In our two tests, that gap lay 0.3 and 0.4 eV above the measured edge of absorption.", "Coordinates of k are in the reciprocal axes of the conventional cell.", "The remaining notes are on the crystal's structure and ground state.", "In a crystal of molecules, the gap in r²SCAN+rVV10 was typically 35 to 45% narrower than by G₀W₀ in our tests."], "structure": {"cell": {"a": 7.088, "b": 7.828, "c": 10.845, "beta": 103.98}, "sites": [["C", "2a", 0.0155, -0.0119, 0.173], ["C", "2a", 0.0779, 0.7311, 0.7061], ["C", "2a", 0.0809, 0.5384, 0.7216], ["C", "2a", 0.1269, 0.3063, 0.3275], ["C", "2a", 0.1263, 0.5, 0.3309], ["C", "2a", 0.2255, 0.0553, 0.1932], ["C", "2a", 0.2335, 0.2455, 0.2281], ["C", "2a", 0.2882, 0.0259, 0.0714], ["C", "2a", 0.3525, 0.1431, 0.0033], ["C", "2a", 0.3549, 0.9424, 0.2961], ["H", "2a", 0.0052, 0.4774, 0.6327], ["H", "2a", 0.0123, 0.8498, 0.1593], ["H", "2a", 0.0519, 0.5481, 0.2371], ["H", "2a", 0.0517, 0.5479, 0.4006], ["H", "2a", 0.1534, 0.7913, 0.7954], ["H", "2a", 0.1659, 0.3174, 0.1423], ["H", "2a", 0.2302, 0.4917, 0.7445], ["H", "2a", 0.2753, 0.5478, 0.355], ["H", "2a", 0.2701, 0.8953, 0.036], ["H", "2a", 0.2978, 0.9301, 0.3802], ["H", "2a", 0.3685, 0.815, 0.2582], ["H", "2a", 0.3846, 0.2878, 0.2574], ["H", "2a", 0.3768, 0.2768, 0.0272], ["H", "2a", 0.4996, 0.9982, 0.3264], ["Cl", "2a", 0.1379, 0.5688, 0.9766], ["Cl", "2a", 0.2202, 0.7915, 0.5963], ["Cl", "2a", 0.2549, 0.2346, 0.4869], ["Cl", "2a", 0.3948, 0.094, 0.8557]], "relaxed_in": "r²SCAN+rVV10", "starting_structure": "a measured one from the Crystallography Open Database"}, "values": {"refractive_index_at_long_wavelengths": 1.68, "electronic_permittivity": 2.84, "refractive_index_at_589_nm": 1.7, "refractive_index_at_589_nm_by_polarisation": {"along b": 1.66, "nearly perpendicular to the bc plane": 1.67, "at 7° from c": 1.78}, "birefringence_at_long_wavelengths": 0.117, "birefringence_at_589_nm": 0.126, "abbe_number": 49, "onset_of_direct_absorption_at_1_per_μm_eV": 6.0, "onset_above_band_gap_eV": 0.0, "onset_of_direct_absorption_at_10_per_μm_eV": 6.0, "direct_absorption_at_589_nm_per_μm": 0, "efficiency_of_an_ideal_solar_cell_0.5_μm_thick_by_direct_absorption_percent": 0.0}, "ground_state": {"method": "r²SCAN+rVV10", "program": "dft", "energy_above_hull_meV_per_atom": 111, "magnetic_order": "none"}, "notes_on_the_results": {"notes": ["Every transition is moved up by 1.01 eV, which makes the least direct gap 6.00 eV, as in HSE06. That is also its band gap.", "The transition across r²SCAN+rVV10's least direct gap, at a point near k = (0, 0.33, 0), is allowed: its Kane energy 2|p|²/m is 1.61 eV, as a mean over polarisations. That is summed over the 2 transitions within about 0.03 eV of the lowest. Another strong transition lies only 0.11 eV higher, and isn't counted.", "Some polarisation reaches 1 per μm at 6.00 eV, and at 6.21 eV all of them do, a spread of 0.21 eV. The first polarisation lies at 29° from c and the last at 38° from a, 85° apart.", "Up to 13 eV, the mean ε₂, smoothed by 0.1 eV, has peaks of 2.2 at 6.2 eV, 3.3 at 10.1 eV and 4.0 at 12.6 eV.", "The remaining notes are on the crystal's structure and ground state.", "Its volume ends 7% smaller than in the measured structure from which it began. The calculation leaves out thermal and zero-point expansion."]}, "run_times": {"this_property": ["HSE06 single point with band energies (56 atoms, 12 k-points, bands at 9 k-points): 42 s on 16 vCPUs (AMD EPYC).", "r²SCAN+rVV10 single point with independent-particle optics (56 atoms, 30 k-points, 221 bands, k·p interpolation between the k-points): 41 s on 16 vCPUs (AMD EPYC).", "r²SCAN+rVV10 single point with independent-particle optics (56 atoms, 30 k-points, 1 k-point for the optics, 93 empty bands): 28 s on 16 vCPUs (AMD EPYC).", "Together these used 30 vCPU-minutes."]}}